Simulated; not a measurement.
{"formula": "Ti3Zn3N", "space_group": "Fd-3m", "property": "core-level shift in X-ray photoemission", "of": {"line": "Ti 2p", "reference": "titanium, in space group 194"}, "method": {"name": "r²SCAN without spin–orbit coupling, with a core electron lifted to the Fermi level on one atom in a supercell of 28 atoms, and the valence electrons relaxed (ΔSCF). Our own script subtracts the reference crystal's result", "program": "VASP 6.6.1", "known_error": "Our only tests on magnets were ten lines of Fe, Co, Ni, NiO, Co₃Sn₂S₂, CuBi₂O₄ and VN (to which r²SCAN gives moments), of which divalent Cu's lay 1.5 eV below the measured one, and the others from 0.7 below to 0.4 above, while in ionic oxides without moments most lines were about 1 eV too high."}, "notes": ["A positive shift is a higher binding energy than the reference's. The initial-state part is from the level's depth in the ground state, and the screening part is positive where the hole is screened less well than in the reference. Satellites, vibrations and surfaces are left out.", "The level's depth is from the crystal's own cell, and the screening part from two runs of the supercell with the same settings, with the hole and without. There the hole's atom is a species of its own, and the others may have softer PAW files.", "The reference was calculated at its measured structure."], "caution": "The crystal's structure or ground state is in some doubt; see the notes after the results.", "structure": {"origin_choice": 2, "cell": {"a": 11.4}, "sites": [["Ti", "48f", 0.4445, 0.125, 0.125], ["Zn", "16c", 0, 0, 0], ["Zn", "32e", 0.2089, 0.2089, 0.2089], ["N", "16d", 0.5, 0.5, 0.5]], "relaxed_in": "r²SCAN", "starting_structure": "a calculated one from the Materials Project"}, "values": {"binding_energy_from_the_fermi_level_eV": 453.9, "binding_energy_shift_eV": 0.1, "initial_state_part_eV": 0.12, "screening_part_eV": -0.03, "counted_from": "the Fermi level", "reference_counted_from": "the Fermi level"}, "ground_state": {"method": "r²SCAN", "program": "our DFT code", "energy_above_hull_meV_per_atom": 0, "magnetic_order": "antiferromagnetic", "kind_of_order_is_decided_in_this_method": false}, "notes_on_the_results": {"notes": ["The spins were started in the crystal's antiferromagnetic order. The reference, titanium, is calculated with no moments allowed, so any shift includes what the moments themselves do.", "The remaining notes are on the crystal's structure and ground state.", "The magnetic order is undecided, since the lowest states are too close to rank with confidence. DFT often gives a metal weak moments that the real one lacks, so this one's may not be real."]}, "run_times": {"this_property": ["VASP, r²SCAN ground state with its core levels, 2 runs: 37 s (2 atoms, 6,776 k-points) and 23 min (28 atoms, 6×6×6 k-mesh, spin-polarised) on 16 vCPUs (AMD EPYC).", "VASP, r²SCAN ΔSCF core-level binding energy from a ground state and a core-hole run, 2 runs (4×4×4 k-mesh): 8.3 min (36 atoms) and 24 min (28 atoms, spin-polarised) on 16 vCPUs (AMD EPYC).", "Together these used 15 vCPU-hours.", "Its runs, timed or not, include those on its reference."]}}